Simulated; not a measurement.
{"material": "amorphous Al₉₄Si₆ oxynitride with 28% N", "nominal_atomic_percent": {"Al": 40.13, "N": 16.04, "O": 41.26, "Si": 2.56}, "how_its_cells_were_made": "The learned potential PET-MAD-S 1.6 cooled 6 melts of about 100 atoms (starting temperature 3600 to 3900 K) at 79 to 85 K/ps, with its pressure corrected to DFT's, to 45% of their starting temperature, and then to 300 K in a few ps. VASP, in r²SCAN+rVV10 without spin, then relaxed each glass's atoms and volume at 0 K. Springs kept the hot anions from pairing. So fast a quench leaves more disorder than a real glass has, and the composition may really crystallise or unmix.", "cell": "Number 3 of 6. One cell's values scatter about the glass's.", "atoms_in_the_cell": {"Al": 40, "N": 16, "O": 42, "Si": 3}, "structure": {"method": "A learned potential's quench, last relaxed in r²SCAN+rVV10 by our DFT code.", "cubic_cell_side_angstrom": 10.321, "positions_angstrom": {"Al": [[3.65, 6.11, 8.54], [4.97, 2.56, 1.14], [6.51, 1.51, 4.75], [4.03, 5.39, 5.17], [1.3, 9.85, 0.24], [6.59, 7.21, 10.14], [4.95, 5.26, 1.68], [9.73, 5.32, 6.78], [0.01, 7.39, 1.81], [7.06, 3.83, 6.47], [6.06, 4.09, 3.8], [1.74, 3.35, 3.62], [1.02, 6.72, 9.27], [8.62, 6.2, 4.09], [1.19, 10.05, 5.21], [5.97, 7.45, 3.03], [3.57, 8.87, 9.85], [6.35, 4.75, 9.28], [3.1, 1.53, 8.91], [1.87, 5.29, 1.07], [3.23, 1.46, 5.75], [9.94, 1.59, 8.86], [5.19, 10.31, 7.02], [8.09, 9.34, 3.23], [1.77, 2.4, 0.77], [8.86, 5.26, 0.9], [4.63, 3.63, 7.1], [9.92, 7.82, 6.56], [8.21, 0.55, 6.44], [1.52, 6.31, 4.47], [8.06, 2.07, 0.84], [2.91, 0.58, 2.83], [9.12, 9.05, 0.11], [8.66, 3.06, 3.27], [1.58, 3.83, 8.35], [3.03, 7.62, 2.28], [3.82, 8.63, 5.03], [10.24, 0.3, 2.55], [0.1, 2.44, 6.01], [6.48, 1.63, 8.86]], "N": [[3.4, 9.82, 6.5], [7.42, 10.24, 4.8], [2.38, 10.14, 9.07], [7.46, 7.67, 4.15], [1.46, 0.77, 1.69], [1.23, 2.34, 9.32], [2.8, 7.72, 8.53], [5.41, 3.98, 5.49], [1.57, 3.75, 1.9], [1.46, 6.88, 2.74], [2.23, 5.23, 9.39], [6.16, 3.38, 8.09], [10.11, 6.48, 5.25], [9.42, 9.04, 1.96], [0.4, 3.88, 7.02], [6.36, 1.35, 0.5]], "O": [[6.61, 9.33, 2.22], [8.35, 2.17, 9.41], [6.87, 2.47, 3.37], [3.85, 5.24, 7.04], [4.78, 0.91, 8.52], [3.06, 7.02, 5.23], [10.09, 10.15, 4.26], [3.5, 2.25, 0.2], [4.81, 3.66, 2.55], [0.16, 5.85, 0.43], [5.6, 8.66, 6.05], [10.22, 6.71, 7.9], [7.71, 5.66, 9.96], [7.86, 4.59, 4.0], [9.68, 1.16, 7.14], [3.49, 6.15, 1.33], [6.1, 6.68, 1.46], [8.5, 3.67, 1.51], [2.52, 9.64, 4.07], [5.2, 9.07, 0.1], [0.45, 8.17, 10.3], [10.27, 2.94, 4.23], [4.51, 0.65, 2.09], [3.2, 2.6, 7.33], [1.47, 1.31, 5.88], [2.89, 1.99, 3.98], [0.97, 8.96, 6.67], [8.99, 6.3, 2.34], [2.41, 4.71, 4.57], [8.41, 8.71, 6.56], [5.5, 4.15, 0.36], [8.9, 1.4, 2.28], [4.41, 8.24, 3.32], [6.9, 0.39, 7.59], [5.38, 6.32, 9.09], [5.24, 5.82, 3.64], [8.02, 5.22, 6.76], [7.77, 2.3, 5.84], [7.73, 8.42, 9.77], [2.71, 8.84, 1.06], [5.02, 1.19, 5.62], [9.97, 0.15, 9.89]], "Si": [[2.38, 9.15, 7.66], [5.7, 10.22, 1.2], [7.15, 8.68, 5.48]]}}, "density": {"method": "The volume that VASP's r²SCAN+rVV10 gave after the learned potential's quench.", "known_error": "It was 4% from the measured density (root mean square) in 45 oxide glasses and dense films.", "g_per_cm3": 3.11}, "thermal_conductivity": {"method": "Calculated by the harmonic theory of Allen and Feldman, in r²SCAN+rVV10 without spin, by our plane-wave PAW DFT code. That relaxed the cell's atoms again at its volume, to 0.003 eV/Å, and found its force constants by perturbation theory, at 500 eV and Γ. They were interpolated to 4×4×4 wavevectors, with the long-ranged forces of the Born charges. A mode's diffusivity sums its couplings to the others by the heat flux, and we gave that sum's delta function a Gaussian's standard deviation of 1.6 meV, which is four spacings of the lower half of the modes. The modes have Bose–Einstein statistics, and the structure is frozen at every temperature. Anharmonicity, the long free paths of sound waves, any electrons' heat and a film's interfaces are left out.", "known_error": "It usually reads low, and it failed its check on films. For about 55 bulk oxide glasses at room temperature, it gave a median 0.8 of the measured value, and 0.65 to 1.1 for eight in ten. About a quarter of those were measured as diffusivities, which we multiplied by our own heat capacities. For 19 oxide and nitride films the median was 0.8 too, but that range was 0.5 to 1.6, and it predicted the changes between one laboratory's films no better than assuming none. In–Zn and In–Ga–Zn oxides read 0.45 to 0.75, and no oxide of Hf or Zr could be checked. Other temperatures are nearly unchecked, and the cold values can be much lower still, as Si₃N₄'s was at 100 K.", "at_300_k_w_per_m_k": 1.48, "along_x_y_and_z_at_300_k_w_per_m_k": [1.52, 1.47, 1.45], "by_temperature_w_per_m_k": {"100 K": 0.539, "150 K": 0.875, "200 K": 1.14, "250 K": 1.33, "300 K": 1.48, "400 K": 1.66, "500 K": 1.77, "600 K": 1.84}}, "dielectric_response": {"method": "Perturbation theory in r²SCAN+rVV10 by our DFT code, on a shifted 2×2×2 mesh, with the ions' part from the harmonic modes at Γ. One soft mode can dominate that part in a cell.", "known_error": "These weren't themselves checked against measurements. In 356 oxide cells both constants were a median 2% above those of a method in VASP, whose static constant erred by about 25% against measured oxides. That one was 1.6 to 1.8 times too high for five of nine films with much La or Zr, and only 0.4 to 0.6 of the four highest measured constants, those of Nb₂O₅, SrTa₂O₆, LaLuO₃ and a bismuth borate.", "electronic_dielectric_constant": 3.19, "static_dielectric_constant": 10.1, "mean_born_charges_e": {"Al": 2.71, "N": -2.23, "O": -1.95, "Si": 3.06}}, "run_times": ["r²SCAN+rVV10 relaxation, perturbation theory with a field and Allen–Feldman sums in our DFT code (101 atoms): 423 s on 16 vCPUs (AMD EPYC)."]}